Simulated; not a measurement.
{"what": "The passage of one NH₃ molecule from the gas through graphene with a six-atom hole (one ring) whose 6 rim atoms each carry one H.", "series": ["Gases through graphene with a six-atom hole (one ring) whose 6 rim atoms each carry one H (the gas changes)", "NH₃ through openings in graphene (the opening changes)", "NH₃ through sheets with a six-atom hole (one ring) whose 6 rim atoms each carry one H (the sheet changes)"], "method": "Plane-wave PAW DFT in VASP 6.6.1, with Gaussian smearing of 0.05 eV, and a correction of the energy for the cell's dipole. Structures, and every value that names no other method, are from r²SCAN+rVV10 on a shifted 2×2 k-mesh, at its own lattice constant. Structures, paths and vibrations are on quicker settings (450 eV, coarser grids and softer datasets), and the values under energies are single points at 500 eV. At each minimum and top the next lower total moment was tried too. So was the next higher, if the free guest and the empty sheet have that much, if moments were opposed, or if the gap for turning a spin was under 1.2 eV. Where a low-lying state had two or more unpaired electrons on separate atoms, one start with those opposed was tried as well. The values of HSE06+D3(BJ), rev-vdW-DF2, RPBE+D3(0) are single points at those structures, from r²SCAN+rVV10's lowest spin state and any of another total within 0.4 eV, and not their own minima or saddles. D3 is added by the library dftd3, with no three-body term. Each value under energies includes the change that r²SCAN+rVV10 gave on a shifted 4×4 k-mesh. The periodic cell is neutral, with one guest, and the sheet free-standing, with no substrate or field. Spin is collinear, with no spin–orbit coupling. Energies are static, with no zero-point or thermal terms, except where they say so.", "search": "The learned potential PET-MAD-S 1.6 proposed the structures. It relaxed the gas from 36 random places and turns within the sheet, each at a fixed height and within 3.0 Å of the defect's middle, and from ten above it. From 4 of the lowest of those in which the gas and the sheet stayed whole, it pulled the gas out to both sides, which gave 4 whole ways through. r²SCAN+rVV10 followed the lowest from end to end, by our own optimiser: each image was relaxed across the path, with a spring to its proposed place, and the saddles of any highest humps were then converged with no spring. A saddle's order was tested only in the gas's own vibrations. Minima were relaxed in r²SCAN+rVV10 with every atom free and the cell fixed. No way was tried on which the gas comes out in pieces or changes atoms with the sheet, and reactions weren't searched for, so a lower route or minimum may exist.", "lab_check": "This kind missed four of its five marks against measurements, in r²SCAN+rVV10, one of them only for want of two rates. The barriers out of bilayer silica's cage for Ar, Kr and Xe are 1% under, 11% over and 22% over those that we infer from release temperatures on Ru (Zhong et al., Adv. Funct. Mater. 29, 1806583), so their rise from Ar to Xe is 57% too steep. Ten wells on graphene are 19% deeper in all than values scaled from graphite's, and neon's twice as deep. Three wells' heights are within 4%. Of twelve measured limits on rates through perfect sheets, ten are met, and for two we have no rate. We found no measured barrier for a known vacancy, boundary or hole, so those are unchecked.", "known_errors": "The search can miss a lower path or minimum. Eight random cases were searched again, harder and from another seed: seven gave the same within 2 meV, and one a top 16% higher. In cells 1.8 times as large, three cases on graphene and h-BN had tops and wells within 7%. The other functionals are at the main one's lattice constant, so part of their spread is strain. In graphene and h-BN, RPBE gains about 0.8 eV for each Å by which the sheet's bonds lengthen in all, which can be most of a low barrier, and rev-vdW-DF2 a third of that. On the chalcogenides that turns the relaxations' noise into up to 0.01 eV, or all of helium's well. ", "definitions": "Energies count from the free, relaxed gas and the empty sheet, unless they say otherwise. The path runs from above the sheet to below it. A height is that of the gas's centre of mass over the sheet's middle plane, as that lies about the opening. A well is a minimum in which the gas is whole, and none of its atoms lies within 1.2 times their covalent radii's sum of one of the sheet's. A minimum that fails that test counts as bonded, but for a noble gas's. The energy that is simply called the well's is that of the lowest before the path's first hump, or where the faces are alike, of any deeper one after its last, whose mirror image would come first. One within the opening is any between the first and last humps, and can lie outside the sheet. The contacts are the shortest, and the tightest for the atoms' covalent radii, and needn't be whole shells. An element's widening is the mean move, away from the gas and within the sheet's plane, of its atom that is nearest to the gas and any up to 0.3 Å further. A tilt is the angle of the line from its N to the mean of its H from the upward normal.", "empty_sheet": {"cell": "C66H6", "lattice_constant_A": 2.456, "faces_are_alike": true, "widest_straight_channel_radius_to_the_nuclei_A": 1.81, "buckling_A": 0.01, "cell_moment_muB": 0, "about": "It was relaxed from the lowest form that an earlier search, in our DFT code, had found from starts near the plain cut. One whose atoms have hopped to other sites could be lower.", "largest_move_as_the_opening_relaxed_A": 0.12}, "free_gas": {"bonds_A": ["N–H 1.015", "N–H 1.015", "N–H 1.015"], "moment_muB": 0}, "energies": {"top_over_the_free_gas_eV": {"r²SCAN+rVV10": 1.76, "HSE06+D3(BJ)": 1.86, "rev-vdW-DF2": 1.75, "RPBE+D3(0)": 1.61}, "well_over_the_free_gas_eV": {"r²SCAN+rVV10": -0.42, "HSE06+D3(BJ)": -0.39, "rev-vdW-DF2": -0.36, "RPBE+D3(0)": -0.38}, "top_over_the_well_eV": {"r²SCAN+rVV10": 2.18, "HSE06+D3(BJ)": 2.25, "rev-vdW-DF2": 2.11, "RPBE+D3(0)": 1.98}}, "agreement": {"top_over_the_free_gas": "The 4 functionals span 0.25 eV (14% of r²SCAN+rVV10's value), and agree on the sign.", "well_over_the_free_gas": "The 4 functionals span 0.060 eV (14% of r²SCAN+rVV10's value), and agree on the sign.", "note": "At the top the sheet's bonds are 0.33 Å longer in all than when it is empty. By a fit across our cases, that alone lowers RPBE+D3(0)'s value by about 0.3 eV, as the sheet isn't at its own lattice constant, so the spread here isn't that of the fully relaxed methods."}, "the_gas's_vibrations_per_cm": {"about": "Harmonic, with the sheet held still, and negative where imaginary. Those under about 100 are within the noise.", "free": [1038, 1662, 1664, 3454, 3580, 3582], "at_the_top": [266, 278, 408, 444, 571, 1128, 1637, 1690, 3451, 3577, 3615], "along_the_path": -186}, "what_zero_point_energy_would_add_to_the_top_eV": 0.129, "rates": {"about": "Passages a second through one opening, from the gas at 1 bar, by harmonic transition-state theory with no tunnelling: the prefactor times exp(−top/kT). The prefactor has the ideal gas's free energy, and its vibrations and zero-point energy, free and at the top, with the sheet held still and soft or imaginary modes taken as at least 50 cm⁻¹. It counts one saddle, however many alike there are, and assumes that the opening is empty, so it's rough, by a factor of ten or more. A method whose rate would exceed that at which the gas arrives at the channel is left out.", "at_25_C": {"the_gas's_entropy_J_per_mol_K": 192, "log10_of_arrivals_per_s": 8.6, "log10_of_the_prefactor_per_s": 2.7, "log10_of_the_rate_per_s": {"r²SCAN+rVV10": -27.0, "HSE06+D3(BJ)": -28.7, "rev-vdW-DF2": -26.8, "RPBE+D3(0)": -24.5}, "spread_in_decades": 4.2}, "at_400_C": {"the_gas's_entropy_J_per_mol_K": 225, "log10_of_arrivals_per_s": 8.4, "log10_of_the_prefactor_per_s": 3.8, "log10_of_the_rate_per_s": {"r²SCAN+rVV10": -9.4, "HSE06+D3(BJ)": -10.2, "rev-vdW-DF2": -9.3, "RPBE+D3(0)": -8.3}, "spread_in_decades": 1.9}}, "well_before_the_top": {"height_A": 2.01, "from_the_axis_A": 0.0, "tilt_degrees": 0, "own_bonds_A": ["N–H 1.017", "N–H 1.017", "N–H 1.017"], "closest_contacts_A": ["H to H 2.50", "H to H 2.50", "H to H 2.50", "N to H 2.63", "N to H 2.63", "N to H 2.63", "N to H 2.66", "N to H 2.66", "N to H 2.66"], "bader_charge_e": 0.03, "largest_move_of_a_sheet_atom_A": 0.03, "cell_moment_muB": 0}, "top_of_the_path": {"height_A": -0.12, "from_the_axis_A": 0.04, "tilt_degrees": 52, "own_bonds_A": ["N–H 1.013", "N–H 1.015", "N–H 1.005"], "closest_contacts_A": ["N to H 1.85", "H to H 1.48", "H to C 2.06", "N to H 2.03", "N to H 2.05", "H to H 1.66"], "bader_charge_e": 0.03, "widening_A": {"H": 0.13, "C": 0.07}, "largest_move_of_a_sheet_atom_A": 1.22, "cell_moment_muB": 0, "energy_of_deforming_the_sheet_alone_eV": 0.72}, "path": {"about": "In r²SCAN+rVV10 on the quicker settings and the coarser mesh, with the smearing's entropy. Here energies count from the first image, in which the gas is already near the sheet, at about -0.14 eV from the free gas. The images include the saddles that were climbed. The others are only roughly relaxed, on springs, and can lie a few per cent over those. Of two humps that mirror each other only one was climbed.", "images_height_A": [3.6, 3.07, 2.55, 2.04, 1.64, 1.59, 1.06, 0.56, 0.1, -0.12, -0.59, -1.08, -1.58, -1.85, -1.87, -2.03, -2.55, -3.07, -3.6], "images_eV": [0.0, -0.09, -0.2, -0.28, -0.17, 0.25, 0.68, 1.27, 1.8, 1.89, 1.15, 0.56, 0.21, -0.07, -0.26, -0.28, -0.2, -0.09, 0.0], "images_tilt_degrees": [1, 1, 1, 2, 16, 81, 79, 53, 44, 52, 52, 59, 65, 107, 157, 177, 179, 180, 179], "saddles": [{"height_A": -0.12, "eV": 1.89}]}, "structures": {"about": "Cartesian positions in Å, from r²SCAN+rVV10, of the guest and then of 24 of the sheet's atoms about its way.", "cell": [[14.737, 0.0, 0.0], [-7.368, 12.762, 0.0], [0.0, 0.0, 14.0]], "empty": ["C -1.22 3.56 0.00", "C 0.00 2.89 0.00", "C 2.47 -2.83 0.00", "C 2.50 -1.45 0.00", "C 2.50 1.45 0.00", "C 3.69 0.72 0.00", "C 1.22 3.56 0.00", "C 2.47 2.83 0.00", "C 3.69 -0.72 0.00", "C -3.69 0.72 0.00", "C -2.47 -2.83 0.00", "C -1.22 -3.56 0.00", "C -3.69 -0.72 0.00", "C -2.50 -1.45 0.00", "C -2.50 1.45 0.00", "C -2.47 2.83 0.00", "C 0.00 -2.89 0.00", "C 1.22 -3.56 0.00", "H -1.57 -0.91 0.00", "H -1.57 0.91 0.00", "H 0.00 1.81 0.00", "H 1.57 0.91 0.00", "H 1.57 -0.91 0.00", "H 0.00 -1.81 0.00"], "well_before_the_top": ["N 0.00 0.00 1.93", "H -0.85 -0.40 2.33", "H 0.77 -0.53 2.33", "H 0.07 0.94 2.32", "C -1.22 3.55 0.00", "C 0.00 2.89 -0.01", "C 2.47 -2.83 0.00", "C 2.50 -1.44 -0.01", "C 2.50 1.44 0.00", "C 3.69 0.72 0.00", "C 1.22 3.55 0.00", "C 2.47 2.83 0.00", "C 3.69 -0.72 0.00", "C -3.69 0.72 0.00", "C -2.47 -2.83 0.00", "C -1.22 -3.55 0.00", "C -3.69 -0.72 0.00", "C -2.50 -1.44 -0.01", "C -2.50 1.44 0.00", "C -2.47 2.83 0.00", "C 0.00 -2.89 0.00", "C 1.22 -3.55 0.00", "H -1.57 -0.91 -0.01", "H -1.57 0.91 0.02", "H 0.00 1.81 -0.02", "H 1.57 0.91 0.02", "H 1.57 -0.91 -0.02", "H 0.00 -1.81 0.03"], "top_of_the_path": ["N -0.01 -0.02 -0.17", "H -0.82 0.52 -0.44", "H -0.11 -0.30 0.80", "H 0.79 0.59 -0.17", "C -1.21 3.58 0.39", "C 0.03 2.93 0.33", "C 2.47 -2.85 -0.48", "C 2.54 -1.48 -0.71", "C 2.55 1.51 -0.67", "C 3.72 0.74 -0.54", "C 1.22 3.56 -0.02", "C 2.47 2.85 -0.26", "C 3.71 -0.72 -0.59", "C -3.71 0.72 0.58", "C -2.47 -2.85 0.19", "C -1.22 -3.57 -0.01", "C -3.71 -0.74 0.48", "C -2.53 -1.49 0.47", "C -2.55 1.48 0.79", "C -2.47 2.85 0.54", "C -0.02 -2.92 -0.27", "C 1.21 -3.58 -0.34", "H -1.61 -0.99 0.67", "H -1.67 0.98 1.15", "H 0.06 1.90 0.60", "H 1.72 1.09 -1.20", "H 1.61 -0.97 -0.93", "H -0.04 -1.86 -0.44"]}, "run_times": ["r²SCAN+rVV10 relaxations of the perfect sheet's unit in VASP, at eight lattice constants (2 atoms): 292 s on 8 vCPUs (AMD EPYC).", "r²SCAN+rVV10 relaxation in VASP, with any trials of other spin states, 5 runs (72 to 76 atoms): 457 to 1,186 s each on 16 vCPUs (AMD EPYC, Intel Xeon).", "r²SCAN+rVV10 relaxation in VASP, with any trials of other spin states (4 atoms): 164 s on 8 vCPUs (AMD EPYC).", "a search for resting places and paths, by the learned potential PET-MAD-S 1.6, 2 runs (76 atoms): 867 to 975 s each on 8 vCPUs (AMD EPYC).", "r²SCAN+rVV10 relaxation of one image across its path, in VASP, 19 runs (76 atoms): 217 to 999 s each on 16 vCPUs (AMD EPYC, Intel Xeon).", "r²SCAN+rVV10 search for a saddle in VASP, with the guest's vibrations and any trials of other spin states there (76 atoms): 3,671 s on 16 vCPUs (AMD EPYC).", "single points in VASP, with any trials of other spin states, by r²SCAN+rVV10, rev-vdW-DF2, RPBE+D3(0), 3 runs (72 to 76 atoms): 2,147 to 3,789 s each on 16 vCPUs (AMD EPYC, Intel Xeon).", "single points in VASP, with any trials of other spin states, by r²SCAN+rVV10, HSE06+D3(BJ), 3 runs (72 to 76 atoms): 1,112 to 1,205 s each on 32 vCPUs (AMD EPYC, Intel Xeon).", "single points in VASP, with any trials of other spin states, by r²SCAN+rVV10 (72 atoms): 420 s on 16 vCPUs (AMD EPYC).", "the guest's vibrations by finite differences, in r²SCAN+rVV10, in VASP (4 atoms): 1,007 s on 8 vCPUs (AMD EPYC).", "single points in VASP, with any trials of other spin states, by r²SCAN+rVV10, rev-vdW-DF2, RPBE+D3(0) (4 atoms): 171 s on 8 vCPUs (AMD EPYC).", "single points in VASP, with any trials of other spin states, by r²SCAN+rVV10, HSE06+D3(BJ) (4 atoms): 160 s on 8 vCPUs (AMD EPYC).", "single points in VASP, with any trials of other spin states, by r²SCAN+rVV10 (4 atoms): 69 s on 8 vCPUs (AMD EPYC)."]}